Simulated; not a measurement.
{"formula": "SrRh2IrGa4", "space_group": "R-3m", "property": "optical response and colour of a metal", "method": {"name": "r²SCAN", "program": "dft", "known_error": "In our tests on 21 metals, its reflectance near 633 nm missed the measured one by 4 percentage points in the median, but by 19 to 28 in copper, TiN and AuAl₂, and in an earlier test by 38 in VN."}, "notes": ["The spectrum is that of independent particles, without local fields or spin–orbit coupling. The free electrons' damping isn't calculated, but taken as 0.1 eV. The transitions between bands are smeared by 0.1 eV, and their lifetimes, which would smooth peaks and dips, are left out.", "A reflectance is a flat surface's at normal incidence, and the colour is that of its mirror reflection in daylight. They and ε are means over polarisations. The film is free-standing and has that mean ε, and the sunlight is AM1.5G. The sphere is far smaller than the wavelength, and a value for a range is a mean over photon energy. The dip is the lowest clear local minimum from 390 to 750 nm, and its place is only rough.", "The lowest plasmon is taken as the first energy at which ε₁ rises through zero with an ε₂ under 2, or under 5 if that zero is sharp. The strongest peak of energy loss can lie far higher. Over 8 eV ε₁ often grazes zero, so the plasmon can be many eV wide, and another zero could have counted. Its energy hasn't been tested against measurement."], "values": {"unscreened_plasma_energy_of_free_electrons_eV": 3.95, "least_unscreened_plasma_energy_over_polarisations_eV": 1.41, "polarisation_of_plasmon_and_onset": "across c", "lowest_plasmon_eV": 15.95, "interband_onset_eV": null, "reflectance_percent": {"450 nm": 39, "550 nm": 52, "633 nm": 50, "650 nm": 50}, "permittivity_at_633_nm": {"ε1": 2.4, "ε2": 18}, "dip_in_reflectance": {"wavelength_nm": 440, "reflectance_percent": 38}, "interband_ε2": {"0.5 eV": 26, "0.75 eV": 36, "1 eV": 25, "1.25 eV": 19, "1.5 eV": 15, "2 eV": 18, "3 eV": 10, "5 eV": 5.9}, "colour_CIELAB": {"L*": 77, "a*": -5, "b*": 10, "C*": 11}, "sunlight_absorbed_by_an_opaque_piece_percent": 47, "daylight_through_a_10_nm_film_percent": 29, "width_of_hyperbolic_range_eV": 0.0, "absorption_of_a_small_sphere_in_water_um2_per_um3": {"400 to 700 nm": 19, "700 to 1350 nm": 6.0}, "mean_interband_ε2_from_800_to_2500_nm": 25}, "structure": {"cell": {"a": 4.207, "c": 27.956}, "sites": [["Sr", "3a", 0, 0, 0], ["Rh", "6c", 0, 0, 0.2298], ["Ir", "3b", 0, 0, 0.5], ["Ga", "6c", 0, 0, 0.1334], ["Ga", "6c", 0, 0, 0.4084]], "relaxed_in": "r²SCAN", "starting_structure": "a calculated one from the Alexandria database"}, "ground_state": {"method": "r²SCAN", "program": "dft", "energy_above_hull_meV_per_atom": 88, "magnetic_order": "none"}, "notes_on_the_results": {"notes": ["The free electrons' plasma energy is 3.95 eV (4.7 across c and 1.4 along c). The plasmon is given for light polarised across c, where the crystal conducts best. That polarisation's ε₁ first rises through zero at 1.89 eV, but with an ε₂ of 17 that is too damped to count as a plasmon. The lowest zero that is sharp, or has little loss, is the plasmon at 15.95 eV.", "Up to 8 eV, the mean ε₂ of the transitions between bands has local peaks of 36 at 0.8 eV, 7.9 at 4.4 eV and 8.0 at 7.5 eV. For light polarised across c, the ε₂ of the transitions between bands is already over 1 at 0.3 eV, the lowest energy that is looked at, so no onset is given. A clear window, in which it stays under 1 just above the plasmon, is looked for only where the plasmon lies under 5 eV.", "At 633 nm, by axis, ε is −0.11 + 18i across c and 7.4 + 17i along c. Depending on the polarisation, it reflects 52% across c and 46% along c, a contrast of 6 points.", "Between 0.5 and 5 eV, a small sphere of it in water absorbs with its most prominent peak at 2.68 eV, where its cross-section for each volume is 28 μm² per μm³ and ε is −1.6 + 9.1i for the polarisation that absorbs most. By 5 eV that cross-section has risen further, to 48. The sphere's plasmon needs ε₁ near −3.5 and a small ε₂.", "From 0.3 eV, the lowest energy that is looked at, to 1.89 eV, ε₁ is negative for one polarisation and positive for another, and that is the widest of several such stretches. But to count as hyperbolic it has to be larger in size than ε₂ in both, and no such range is 0.05 eV wide. Within that stretch it comes nearest at 0.52 eV, where ε is −41 + 44i across c and 19 + 24i along c."]}, "run_times": {"this_property": ["r²SCAN single point with independent-particle optics (8 atoms, 400 k-points, 121 bands, k·p interpolation between the k-points): 2.1 min on 4 vCPUs (Intel Xeon)."]}}